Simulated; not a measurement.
{"formula": "Na2Se2", "space_group": "P6_3/mmc", "property": "Seebeck coefficient against doping and temperature", "of": {"carriers": "holes"}, "method": {"name": "Boltzmann equation at a constant relaxation time, on HSE06's bands with spin–orbit coupling, as our own script fitted them to its levels and r²SCAN's", "program": "The DFT code and BoltzTraP2 26.3.1", "known_error": "In our tests on 16 doped crystals with gaps under 1 eV in r²SCAN, it missed 66 measured coefficients by 20 μV/K in the median, and nine in ten by under 70. Our checks add no k-points between the lines that a note describes, so a value can occasionally be off by several times what they show, above all where many bands cross near an edge, as in a supercell."}, "notes": ["Each mass is that of one parabolic band with as many holes and the same conductivity or Seebeck coefficient.", "The values without an axis are for grains of all orientations side by side.", "While one sign of carrier conducts, the coefficient depends on how the relaxation time changes with energy, and not on its length. The second set of values has scattering in proportion to the density of states, which in doped crystals missed measurements by more, nearly always falling short, and sometimes had the wrong sign.", "Doping only moves the Fermi level in the static crystal's bands, which is crude at 10²¹ per cm³. Phonon drag and polarons are left out, and whether the crystal can be so doped or so heated isn't calculated."], "caution": "The crystal's structure or ground state is in some doubt; see the notes after the results.", "values": {"net_doping_per_cm3": [1e+18, 1e+19, 1e+20, 1e+21], "seebeck_coefficient_microvolt_per_K": {"300 K": [473, 282, 140, 88], "600 K": [649, 453, 276, 147], "900 K": [738, 545, 353, 183]}, "seebeck_coefficient_with_scattering_by_density_of_states_microvolt_per_K": {"300 K": [391, 198, 40, 38], "600 K": [512, 316, 138, 71], "900 K": [576, 406, 220, 105]}, "seebeck_coefficient_by_axis_microvolt_per_K": {"a": {"300 K": [453, 261, 111, 81], "600 K": [612, 416, 242, 140], "900 K": [714, 521, 332, 180]}, "c": {"300 K": [516, 325, 181, 93], "600 K": [692, 495, 309, 151], "900 K": [758, 564, 369, 185]}}, "conductivity_over_relaxation_time_1e18_per_ohm_m_s": {"300 K": [0.027, 0.26, 2.1, 16], "600 K": [0.019, 0.19, 1.8, 16], "900 K": [0.017, 0.17, 1.7, 16]}, "conductivity_over_relaxation_time_by_axis_1e18_per_ohm_m_s": {"a": {"300 K": [0.028, 0.27, 1.8, 9.2], "600 K": [0.015, 0.15, 1.3, 9.6], "900 K": [0.012, 0.12, 1.1, 9.5]}, "c": {"300 K": [0.026, 0.26, 2.6, 29], "600 K": [0.027, 0.27, 2.7, 29], "900 K": [0.028, 0.28, 2.8, 28]}}, "undoped_seebeck_coefficient_microvolt_per_K": {"600 K": -624, "900 K": -424}, "undoped_seebeck_coefficient_with_scattering_by_density_of_states_microvolt_per_K": {"600 K": -1016, "900 K": -710}, "undoped_seebeck_coefficient_by_axis_microvolt_per_K": {"a": {"600 K": -620, "900 K": -456}, "c": {"600 K": -629, "900 K": -393}}, "undoped_conductivity_over_relaxation_time_1e18_per_ohm_m_s": {"600 K": 1.6e-05, "900 K": 0.002}, "undoped_conductivity_over_relaxation_time_by_axis_1e18_per_ohm_m_s": {"a": {"600 K": 1.2e-05, "900 K": 0.0015}, "c": {"600 K": 2.2e-05, "900 K": 0.003}}, "undoped_carriers_of_each_sign_per_cm3": {"600 K": 180000000000000.0, "900 K": 2.5e+16}, "fermi_level_below_the_valence_band_top_eV": {"300 K": [-0.08, -0.01, 0.07, 0.21], "600 K": [-0.23, -0.11, 0.01, 0.19], "900 K": [-0.43, -0.25, -0.06, 0.16]}, "conductivity_mass_in_electron_masses": {"300 K": [1.0, 1.1, 1.4, 1.8], "600 K": [1.5, 1.5, 1.6, 1.8], "900 K": [1.7, 1.7, 1.7, 1.8]}, "seebeck_mass_in_electron_masses": {"300 K": [0.85, 0.88, 1.2, 3.1], "600 K": [1.7, 1.7, 2.0, 3.0], "900 K": [2.3, 2.3, 2.4, 2.8]}, "highest_power_factor_over_relaxation_time_1e10_W_per_m_K2_s": {"300 K": 12, "600 K": 34, "900 K": 52}, "doping_at_that_power_factor_per_cm3": {"300 K": 1e+21, "600 K": 1e+21, "900 K": 1e+21}, "seebeck_coefficient_at_that_power_factor_microvolt_per_K": {"300 K": 88, "600 K": 147, "900 K": 183}, "with_a_coefficient_of_at_least_100_microvolt_per_K": {"highest_power_factor_over_relaxation_time_1e10_W_per_m_K2_s": {"300 K": 9.9}, "doping_at_that_power_factor_per_cm3": {"300 K": 6e+20}, "seebeck_coefficient_at_that_power_factor_microvolt_per_K": {"300 K": 100}}, "gap_of_these_bands_eV": 1.27}, "structure": {"cell": {"a": 4.626, "c": 10.668}, "sites": [["Na", "2a", 0, 0, 0], ["Na", "2c", "1/3", "2/3", 0.25], ["Se", "4f", "1/3", "2/3", 0.6354]], "relaxed_in": "r²SCAN+rVV10", "starting_structure": "a calculated one from the Materials Project"}, "ground_state": {"method": "r²SCAN+rVV10", "program": "dft", "energy_above_hull_meV_per_atom": 0, "magnetic_order": "none"}, "notes_on_the_results": {"notes": ["The bands are r²SCAN's, corrected by a fit to HSE06's own levels at 38 k-points. Near the edges the fit misses a point that is left out of it by about 1 meV, on average.", "The bands have a gap of 1.27 eV, against a gap of 0.71 eV in r²SCAN with spin–orbit coupling.", "Within 0.3 eV of their top, the valence bands have maxima at Γ (one valley) and at Γ (one valley, 0.29 eV lower).", "The sums count the calculated bands' states within 1.2 eV of the band edges, with BoltzTraP2's limit on the Fermi function's argument (fd._FD_XMAX) set to 60. For the second set, our script finds the mean squared velocity at each energy in bins of 0.005 meV, on up to eight randomly shifted k-meshes.", "BoltzTraP2 interpolated the bands from 189 k-points that symmetry leaves distinct, and misses further points near the edges by about 1 meV. The crystal's lattice planes lie up to 10.7 Å apart, so each k-point near a band edge was put on a line of 16 across the zone, at right angles to those planes. As a check, the sums were repeated with lines of half as many, and with a Fourier series that is smoother from one line to the next, each time with other random shifts. That changes the given tables of Seebeck coefficients and conductivities by 2% or less, with a coefficient's size taken as at least 86 μV/K and at most 500.", "At 900 K and light doping, the undoped crystal's own electrons and holes shrink the second set's values. Those values then hang on the gap.", "The undoped values hang on the gap, and the coefficient above all on the assumption that electrons and holes have the same relaxation time. At 600 and 900 K they hold only for a perfect crystal, since a real one's defects can outnumber so few carriers. At 300 K so few carriers cross the gap that they aren't given.", "The highest power factor is sought among the dopings of 10¹⁷ to 10²¹ per cm³ that give the coefficient the carriers' own sign, and leave the Fermi level within 0.5 eV of the gap. At 300, 600 and 900 K it is still rising at one of those limits. At 300 K its coefficient is under 100 μV/K in size, so the carriers' own conduction of heat would leave a poor thermoelectric.", "The remaining notes are on the crystal's structure and ground state.", "Only estimates put some other structures of this formula higher, so one may still be lower. They rest partly on a stored DFT result in the DFT code's r²SCAN, shifted by a fit to the scale of the DFT code's r²SCAN+rVV10, and partly on a structure that a learned potential relaxed, and DFT didn't.", "At its size, the gap in r²SCAN+rVV10 is typically 20 to 40% too narrow, by our tests, and can be under half the real one."]}, "run_times": {"this_property": ["r²SCAN single point, 2 runs (8 atoms): 5 s (75 k-points) and 6 s (256 k-points) on 4 vCPUs (AMD EPYC).", "r²SCAN single point with band energies, 2 runs (8 atoms, 147 k-points): 6 s (bands at 3 k-points) and 8 s (bands at 71 k-points) on 4 vCPUs (AMD EPYC).", "r²SCAN+SOC single point with band energies, 4 runs (8 atoms, 147 k-points): from 8 s (bands at 7 k-points) to 13 s (bands at 44 k-points) on 16 vCPUs (AMD EPYC), summing to 42 s.", "r²SCAN+SOC single point with band energies (8 atoms, 147 k-points, bands at 3 k-points): 14 s on 4 vCPUs (AMD EPYC).", "Gaussian-process model of a hybrid's correction to the bands, 3 runs: 1 to 2 s each on 4 vCPUs (AMD EPYC), summing to 5 s.", "HSE06+SOC single point with band energies, 2 runs (8 atoms, 32 k-points, light settings): 1.7 min (bands at 12 k-points) and 2.5 min (bands at 18 k-points) on 16 vCPUs (AMD EPYC).", "r²SCAN+SOC single point with band energies (8 atoms, 147 k-points, bands at 135 k-points): 31 s on 16 vCPUs (Intel Xeon).", "BoltzTraP2, band interpolation and Boltzmann transport, 3 runs (8 atoms, 6 bands): from 14 s (189 irreducible k-points) to 17 s (129 irreducible k-points) on 4 vCPUs (AMD EPYC), summing to 47 s.", "BoltzTraP2, band interpolation and search for valleys (8 atoms, 6 bands, 60 irreducible k-points): 4 s on 4 vCPUs (AMD EPYC).", "Together these used 92 vCPU-minutes."]}}